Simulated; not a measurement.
{"formula": "YCrF6", "space_group": "Fm-3m", "property": "relaxed structure and formation energy", "method": {"name": "r²SCAN+U (U = 1 eV on Cr)", "program": "dft", "known_error": "On oxides and halides with a U in our tests, it missed measured formation enthalpies by 0.03 eV per atom and volumes by 1% on average. Its competing phases and elements may have used any of our builds. Put on one zero, their energies agreed within 0.13 meV per atom in nine of ten, but about one magnetic run in fifty ended in another state."}, "notes": ["A learned potential took the relaxation's first steps, and DFT finished it. No distortion of lower symmetry was looked for, except any that an order of spins or orbitals brings, so the crystal may be unstable against one.", "The hull is built from a list of measured and predicted phases of these elements, in the same method. Most of those were relaxed by a learned potential and then loosely by DFT, which in a few left the potential's cell as it was.", "The energies of the metals with a U, and of O₂, F₂ and Cl₂, each have a shift that is fitted to measured formation enthalpies.", "In our tests on fluorides of Cr and Co, the method favoured the metal's higher valence by about 0.2 eV per metal atom, which bears on the energy above the hull.", "The formation energy is relative to hcp Y (ferromagnetic in r²SCAN, unlike the real metal; the moments lower that metal by about 40 meV per Y atom), Cr's fitted energy and F₂'s fitted energy.", "Our list of phases has no other structure of this formula, so none was compared.", "Its gap is called direct or indirect in the zone of the magnetic cell, which is twice as large as the crystal's primitive cell and folds its bands.", "In our tests on five chlorides and bromides, the gap in r²SCAN with a U was up to 1.5 eV too narrow. We have tested no fluoride, whose gap may be several eV too narrow.", "r²SCAN+U can choose the wrong magnetic order, or give one to a crystal that really has none."], "structure": {"cell": {"a": 8.153}, "sites": [["Y", "4a", 0, 0, 0], ["Cr", "4b", 0.5, 0.5, 0.5], ["F", "24e", 0.266, 0, 0]], "relaxed_in": "r²SCAN+U (U = 1 eV on Cr)", "before_relaxation": {"source": "a calculated one, made by putting other elements into a structure from the Materials Project or the Crystallography Open Database and relaxing it with the learned potential PET-OMat", "space_group": "Fm-3m", "cell": {"a": 8.25}, "sites": [["Y", "4a", 0, 0, 0], ["Cr", "4b", 0.5, 0.5, 0.5], ["F", "24e", 0.2641, 0, 0]]}}, "values": {"formation_energy_eV_per_atom": -3.726, "energy_above_hull_meV_per_atom": 47, "band_gap_eV": 4.0, "gap_is_direct": false, "least_direct_gap_eV": 4.03, "density_g_per_cm3": 3.12, "volume_Å3_per_atom": 16.94, "magnetic_order": "antiferromagnetic", "kind_of_order_is_decided_in_this_method": true, "net_moment_μB_per_formula_unit": 0.0, "dimensions_of_bonding": 3, "is_polar": false, "nearest_neighbours_Å": {"Cr–F": 1.91, "Y–F": 2.17}, "neighbours": {"Y": "6 F at 2.17 Å [YF₆ octahedron]", "Cr": "6 F at 1.91 Å [CrF₆ octahedron]", "F": "1 Cr at 1.91 Å and 1 Y at 2.17 Å"}, "lowest_mixture_of_other_formulas": [{"formula": "CrF3", "space_group": "R-3c", "share_of_atoms": 0.5, "formation_energy_eV_per_atom": -3.044, "structure_is_from": "the Materials Project"}, {"formula": "YF3", "space_group": "Pnma", "share_of_atoms": 0.5, "formation_energy_eV_per_atom": -4.502, "structure_is_from": "the Materials Project"}], "energy_above_that_mixture_meV_per_atom": 47}, "notes_on_the_results": {"notes": ["The lowest orders that were compared lie within 1 meV per magnetic atom of each other, so in this method the crystal would order only below about 10 K, if at all, unless other pairs of spins couple more strongly.", "Through its 6 F, Y shares corners with 6 Cr. Through its 6 F, Cr shares corners with 6 Y.", "The relaxed crystal is itself among the listed phases, one from OQMD.", "Occupations of the d shells' natural orbitals, out of 1 for each spin, with U = 1 eV on Cr: Cr, majority 0.97 × 3, 0.23 × 2 and minority 0.19 × 2, 0.08 × 3."]}, "run_times": {"relaxation_and_ground_state": ["r²SCAN+U single point, 6 runs (spin-polarised): from 6 s (8 atoms, 4×4×4 k-mesh) to 15 s (16 atoms, 32 k-points, light settings) on 4 vCPUs (AMD EPYC), summing to 52 s.", "r²SCAN+U single point (16 atoms, 216 k-points, spin-polarised): 10 s on 16 vCPUs (AMD EPYC).", "r²SCAN+U relaxation (8 atoms, 4×4×4 k-mesh, spin-polarised, 6 steps): 9 s on 4 vCPUs (AMD EPYC).", "r²SCAN+U single point (8 atoms, 4×4×4 k-mesh, light settings): 3 s on 4 vCPUs (AMD EPYC).", "r²SCAN+U single point with band energies, 3 runs (16 atoms, 216 k-points, spin-polarised): from 12 s (bands at 49 k-points) to 16 s (bands at 65 k-points) on 16 vCPUs (AMD EPYC), summing to 43 s.", "Together these used 18 vCPU-minutes."]}}